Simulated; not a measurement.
{"formula": "La2MgZn3In4", "space_group": "P-4m2", "property": "optical response and colour of a metal", "method": {"name": "r²SCAN", "program": "dft", "known_error": "In our tests on 21 metals, its reflectance near 633 nm missed the measured one by 4 percentage points in the median, but by 19 to 28 in copper, TiN and AuAl₂, and in an earlier test by 38 in VN."}, "notes": ["The spectrum is that of independent particles, without local fields or spin–orbit coupling. The free electrons' damping isn't calculated, but taken as 0.1 eV. The transitions between bands are smeared by 0.1 eV, and their lifetimes, which would smooth peaks and dips, are left out.", "A reflectance is a flat surface's at normal incidence, and the colour is that of its mirror reflection in daylight. They and ε are means over polarisations. The film is free-standing and has that mean ε, and the sunlight is AM1.5G. The sphere is far smaller than the wavelength, and a value for a range is a mean over photon energy.", "r²SCAN misplaces the f levels of La, so the transitions from or to them are unreliable.", "The lowest plasmon is taken as the first energy at which ε₁ rises through zero with an ε₂ under 2, or under 5 if that zero is sharp. The strongest peak of energy loss can lie far higher. Over 8 eV ε₁ often grazes zero, so the plasmon can be many eV wide, and another zero could have counted. Its energy hasn't been tested against measurement."], "structure": {"cell": {"a": 4.491, "c": 11.717}, "sites": [["La", "2g", 0, 0.5, 0.2567], ["Mg", "1a", 0, 0, 0], ["Zn", "1b", 0.5, 0.5, 0], ["Zn", "2g", 0, 0.5, 0.6377], ["In", "1c", 0.5, 0.5, 0.5], ["In", "1d", 0, 0, 0.5], ["In", "2g", 0, 0.5, 0.8582]], "relaxed_in": "r²SCAN", "starting_structure": "a calculated one from the Alexandria database"}, "values": {"unscreened_plasma_energy_of_free_electrons_eV": 3.99, "least_unscreened_plasma_energy_over_polarisations_eV": 3.18, "polarisation_of_plasmon_and_onset": "across c", "lowest_plasmon_eV": 11.96, "interband_onset_eV": null, "reflectance_percent": {"450 nm": 57, "550 nm": 54, "633 nm": 57, "650 nm": 58}, "permittivity_at_633_nm": {"ε1": -1.8, "ε2": 22}, "interband_ε2": {"0.5 eV": 36, "0.75 eV": 35, "1 eV": 33, "1.25 eV": 32, "1.5 eV": 28, "2 eV": 22, "3 eV": 16, "5 eV": 5.6}, "plasmonic_quality_−ε1/ε2_at_633_nm": 0.08, "colour_CIELAB": {"L*": 79, "a*": 1, "b*": -1, "C*": 2}, "sunlight_absorbed_by_an_opaque_piece_percent": 41, "daylight_through_a_10_nm_film_percent": 21, "width_of_hyperbolic_range_eV": 0.0, "absorption_of_a_small_sphere_in_water_um2_per_um3": {"400 to 700 nm": 13, "700 to 1350 nm": 4.6}, "mean_interband_ε2_from_800_to_2500_nm": 33}, "ground_state": {"method": "r²SCAN", "program": "dft", "energy_above_hull_meV_per_atom": 23, "magnetic_order": "none"}, "notes_on_the_results": {"notes": ["The free electrons' plasma energy is 3.99 eV (4.3 across c and 3.2 along c). The plasmon is given for light polarised across c, where the crystal conducts best. That polarisation's ε₁ first rises through zero at 1.02 eV, but with an ε₂ of 31 that is too damped to count as a plasmon. The lowest zero that is sharp, or has little loss, is the plasmon at 11.96 eV.", "For light polarised across c, the ε₂ of the transitions between bands is already over 1 at 0.3 eV, the lowest energy that is looked at, so no onset is given. A clear window, in which it stays under 1 just above the plasmon, is looked for only where the plasmon lies under 5 eV.", "The absorption of a small sphere of it in water has no strong, clear peak between 0.5 and 5 eV, but rises to 81 μm² per μm³ by 5 eV. The sphere's plasmon needs ε₁ near −3.5 and a small ε₂.", "From 1.22 eV to 1.66 eV, ε₁ is negative for one polarisation and positive for another, and that is the widest of several such stretches. But to count as hyperbolic it has to be larger in size than ε₂ in both, and no such range is 0.05 eV wide. Within that stretch it comes nearest at 1.62 eV, where ε is 2.1 + 31i across c and −1.8 + 28i along c."]}, "run_times": {"this_property": ["r²SCAN single point with independent-particle optics (10 atoms, 256 k-points, 128-point k-mesh for the optics, 152 bands, k·p interpolation between the k-points): 97 s on 4 vCPUs (AMD EPYC)."]}}